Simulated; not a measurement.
{"film": "amorphous Ga–Zn oxide (Ga:Zn = 1:5)", "defect": "one added H", "method": "Plane-wave PAW DFT in VASP 6.6.1, with the potentials In_d, Ga_d_GW, Zn, O and H, at 450 eV, in a periodic amorphous cell of about 72 metal atoms, made self-consistent at the one k-point (¼, ¼, ¼). Each run begins with a rough one in PBEsol, which in a charged cell gives a BRMIX warning, as it starts from neutral atoms. Every run is a single point at a structure that r²SCAN relaxed in our DFT code, in a cell that a learned potential had quenched. A defect's structure is a minimum from a search about one site. It needn't be the lowest there, nor its charge the stable one. The cell has one defect for about 100 O, and a uniform background cancels any charge. Its O are matched to the perfect film's by the least movement, which also names any vacant site, and a distance from the defect is from the nearest of that site and its H. r²SCAN and LAK are meta-GGAs, and HSE06 is a screened hybrid. A hyperfine coupling, as ESR or ENDOR sees it, is between the cell's one unpaired electron and a nucleus, with the atoms at rest, scalar relativity and no spin–orbit coupling. It has an isotropic (Fermi contact) part and a dipolar one, and its principal values include both. The core's polarisation is included for O, and left out for the metals. The nuclear g-factors are 5.586 for ¹H, −0.758 for ¹⁷O, 1.231 for ¹¹⁵In, 1.344 for ⁶⁹Ga and 0.350 for ⁶⁷Zn, from PySCF's table. An atom's spin is that within its own sphere, so the atoms' spins add up to less than one, and H's small sphere holds only about 37% of a neutral H atom's. The spread is the share of the atoms over which the spin lies, by the participation ratio of their spins' sizes. The pattern's standard deviation is that in field of all the ESR lines together, resolved splittings included, from the couplings of all the cell's In, Ga and H, taken as those isotopes, over all directions, at a g of 2 and in a much greater field. It isn't one line's width, and where one nucleus gives most of it, ESR may see separate lines. In, Ga and Zn count as bonded to O within 2.65, 2.35 and 2.5 Å, and to H within 2.45, 2.2 and 2.25, and H to O within 1.3.", "film's_making": "The film is modelled by 7 cubic, periodic and stoichiometric cells of 150 atoms, with no surface and no hydrogen of their own. A learned potential cooled each from a melt, at 30 K/ps from 1,900 to 700 K, at no pressure. Most compositions were cooled more slowly, but those like this one then tend to crystallise. 1 more of this film's cells was dropped for beginning to crystallise. r²SCAN relaxed the cells to zero pressure, though a cube keeps a shear stress of about 1 GPa, and aged them: it put a vacancy (neutral, and +2) or a proton at each O, or a hydride beside each metal atom, relaxed, undid that and relaxed again, and kept any form that was over 0.04 eV lower with no O–O or metal–metal bond. A wider search can still find lower ones. A sputtered or ALD film isn't made so, and its structure may differ.", "known_errors": "Such a form is almost never the stable one, and many sites have none. Of about 2,100, 99% lay over the mean of the two neighbouring charges in HSE06, and a neutral H atom by 1.7 to 3.2 eV. In eight small radicals in r²SCAN, each element's largest principal values were on average within 3% of those of PySCF with all electrons. In another, whose spin lies in a p orbital of O, r²SCAN's isotropic part there was 50% too large, and HSE06's 4%. At a Zn with spin in its d shell, the core's term that is left out can exceed the isotropic coupling. In six defects' cells in r²SCAN, four k-points moved the largest isotropic coupling by at most 3%, though in three the gap closed, so a larger cell, which wasn't tried, might not hold the electron so. LAK's and HSE06's values are at r²SCAN's structure, and would differ at their own. No second code has repeated a film.", "lab_check": "Against the largest principal values at ten nuclei, of interstitial Zn in ZnSe, H in CaF₂, muonium in MgO and the radicals ZnH, GaO and InO, HSE06's median miss was 5%, with eight within 30%, which passes our bars of 15% and three quarters. r²SCAN's was 5%, and LAK's 6%. But the only Ga and In among them, in GaO and InO, were 46 and 68% too small in HSE06, 30 and 44% in r²SCAN, and 10 and 12% in LAK. We found no measured coupling of a vacancy, or in a film.", "series": "Hyperfine couplings: added H atoms in amorphous Ga–Zn oxide (Ga:Zn = 1:5)", "cell": {"name": "cell 6, site 100", "atoms_with_no_defect": "Ga12 Zn60 O78", "side_Å": 12.24, "film's_density_g/cm³": 5.27}, "charge": "0", "hydrogen_is": "H on metal", "about_this_form": ["This form is a minimum in r²SCAN, but not in HSE06. Relaxing it in HSE06 in our DFT code led to another structure, with a move of 1.8 Å and a formation energy about 1.5 eV lower. All values here, HSE06's included, are at r²SCAN's structure.", "The perfect film here is a lower form of the cell, to which the search for this defect led."], "electrons": "one fewer than O²⁻, OH⁻, H⁻ and H₂ need, as with a neutral H atom or a hole on O", "energy_over_the_mean_of_the_two_neighbouring_charges'_forms_(at_−1,_the_one_that_was_searched_as_H⁻_on_metal)_in_HSE06_in_dft,_which_is_positive_if_this_form_is_never_the_stable_one_eV": 2.26, "spin's_spread": {"r²SCAN": 0.089, "LAK": 0.086, "HSE06": 0.058}, "atom_with_the_most_spin_in_its_sphere": {"r²SCAN": "O 117", "LAK": "O 117", "HSE06": "O 117"}, "nuclei,_which_are_any_H_and_the_atoms_with_the_most_spin_or_contact_density": [{"nucleus": "¹H of atom 150", "neighbours_(and_how_many_O_each_metal_has)": "Zn at 1.69 Å (3 O), Zn at 1.70 Å (4 O); nearest O at 2.44 and 2.62 Å", "spin_in_s,_p_and_d": {"r²SCAN": "0.095 0.000 0.000", "LAK": "0.091 0.000 0.000", "HSE06": "0.135 0.000 0.000"}, "isotropic_coupling_MHz": {"HSE06": 514}, "principal_values_MHz": {"HSE06": [513, 513, 517]}}, {"nucleus": "¹⁷O of atom 117", "neighbours_(and_how_many_O_each_metal_has)": "Zn at 1.96 Å (4 O), Zn at 1.98 Å (4 O), Zn at 1.98 Å (4 O), Zn at 2.13 Å (4 O)", "from_the_defect_Å": 2.45, "in_the_perfect_film": "Zn at 2.03 Å (4 O), Zn at 2.08 Å (4 O), Zn at 2.09 Å (4 O), Zn at 2.11 Å (4 O), Zn at 2.25 Å (4 O)", "moved_from_there_Å": 0.34, "spin_in_s,_p_and_d": {"r²SCAN": "0.005 0.145 0.000", "LAK": "0.005 0.150 0.000", "HSE06": "0.007 0.192 0.000"}, "isotropic_coupling_MHz": {"HSE06": -42}, "principal_values_MHz": {"HSE06": [-5, -6, -115]}}, {"nucleus": "¹⁷O of atom 137", "neighbours_(and_how_many_O_each_metal_has)": "Zn at 1.87 Å (4 O), Zn at 1.93 Å (4 O), Zn at 1.97 Å (4 O)", "from_the_defect_Å": 3.6, "in_the_perfect_film": "Zn at 1.91 Å (4 O), Zn at 1.93 Å (4 O), Zn at 1.98 Å (4 O), Zn at 2.14 Å (4 O)", "moved_from_there_Å": 0.44, "spin_in_s,_p_and_d": {"r²SCAN": "0.002 0.077 0.000", "LAK": "0.002 0.084 0.000", "HSE06": "0.002 0.070 0.000"}, "isotropic_coupling_MHz": {"HSE06": -10.7}, "principal_values_MHz": {"HSE06": [2.5, 2.7, -37.3]}}, {"nucleus": "⁶⁷Zn of atom 38", "neighbours": "O at 1.93, 2.05, 2.12 and 2.13 Å; H at 1.70 Å; nearest metal Zn at 3.04 Å", "from_the_defect_Å": 1.7, "in_the_perfect_film": "O at 1.93, 1.95, 1.97 and 2.25 Å; nearest metal Zn at 2.73 Å", "moved_from_there_Å": 0.37, "spin_in_s,_p_and_d": {"r²SCAN": "-0.008 -0.010 0.095", "LAK": "-0.008 -0.011 0.100", "HSE06": "-0.012 -0.014 0.098"}, "isotropic_coupling_MHz": {"HSE06": -52.4}, "principal_values_MHz": {"HSE06": [-33.1, -53.6, -70.4]}}, {"nucleus": "⁶⁷Zn of atom 51", "neighbours": "O at 1.95, 1.98 and 2.04 Å; H at 1.69 Å; nearest metal Zn at 2.74 Å", "from_the_defect_Å": 1.69, "in_the_perfect_film": "O at 1.91, 2.02, 2.05 and 2.11 Å; nearest metal Zn at 2.73 Å", "moved_from_there_Å": 1.8, "spin_in_s,_p_and_d": {"r²SCAN": "0.002 0.020 0.028", "LAK": "0.002 0.020 0.028", "HSE06": "0.003 0.028 0.028"}, "isotropic_coupling_MHz": {"HSE06": 7.2}, "principal_values_MHz": {"HSE06": [-0.1, -1.9, 23.7]}}, {"nucleus": "⁶⁷Zn of atom 20", "neighbours": "O at 1.94, 1.96, 1.99 and 2.11 Å; nearest metal Zn at 2.89 Å", "from_the_defect_Å": 3.43, "in_the_perfect_film": "O at 1.94, 2.00, 2.03 and 2.08 Å; nearest metal Zn at 2.85 Å", "moved_from_there_Å": 0.17, "spin_in_s,_p_and_d": {"r²SCAN": "-0.002 -0.001 0.008", "LAK": "-0.002 -0.002 0.009", "HSE06": "-0.002 -0.001 0.005"}, "isotropic_coupling_MHz": {"HSE06": -9.8}, "principal_values_MHz": {"HSE06": [-8.8, -9.4, -11.1]}}, {"nucleus": "⁶⁷Zn of atom 14", "neighbours": "O at 1.97, 1.98, 1.98 and 2.00 Å; nearest metal Zn at 2.79 Å", "from_the_defect_Å": 3.03, "in_the_perfect_film": "O at 1.92, 1.92, 2.04 and 2.08 Å; nearest metal Zn at 2.76 Å", "moved_from_there_Å": 0.19, "spin_in_s,_p_and_d": {"r²SCAN": "-0.002 -0.001 0.007", "LAK": "-0.002 -0.001 0.007", "HSE06": "-0.002 -0.001 0.004"}, "isotropic_coupling_MHz": {"HSE06": -9.8}, "principal_values_MHz": {"HSE06": [-8.8, -9.7, -10.9]}}, {"nucleus": "⁶⁷Zn of atom 67", "neighbours": "O at 1.98, 2.00, 2.01 and 2.18 Å; nearest metal Zn at 2.71 Å", "from_the_defect_Å": 3.96, "in_the_perfect_film": "O at 1.97, 2.09, 2.11 and 2.14 Å; nearest metal Zn at 2.70 Å", "moved_from_there_Å": 0.31, "spin_in_s,_p_and_d": {"r²SCAN": "-0.002 0.000 0.004", "LAK": "-0.002 0.000 0.004", "HSE06": "-0.002 0.000 0.003"}, "isotropic_coupling_MHz": {"HSE06": -7.9}, "principal_values_MHz": {"HSE06": [-6.7, -8.3, -8.8]}}], "ESR_pattern's_standard_deviation_mT": {"whole": {"r²SCAN": 6.6, "LAK": 6.3, "HSE06": 9.2}, "without_the_nucleus_that_adds_most": {"r²SCAN": 0.8, "LAK": 1.0, "HSE06": 0.8}}, "run_times": ["r²SCAN single point with spin, and hyperfine couplings, in VASP (151 atoms): 1,227 s on 16 vCPUs (AMD EPYC).", "LAK single point with spin, and hyperfine couplings, in VASP (151 atoms): 1,358 s on 16 vCPUs (AMD EPYC).", "HSE06 single point with spin, and hyperfine couplings, in VASP (151 atoms): 3,942 s on 32 vCPUs (Intel Xeon)."]}